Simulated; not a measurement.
{"formula": "Ba2PtSi", "space_group": "R3m", "property": "relaxed structure and formation energy", "method": {"name": "r²SCAN+rVV10", "program": "our DFT code", "known_error": "On layered crystals in our tests, it missed measured formation enthalpies by 0.08 eV per atom and volumes by 1.9% on average. Its competing phases and elements may have used any of our builds. Put on one zero, their energies agreed within 0.13 meV per atom in nine of ten, but about one magnetic run in fifty ended in another state."}, "notes": ["A learned potential took the relaxation's first steps, and DFT finished it. No distortion of lower symmetry was looked for, except any that an order of spins or orbitals brings, so the crystal may be unstable against one.", "The values with spin–orbit coupling rest on a further run, with no atom moved. All the others leave it out. In our tests on six compounds, our DFT code and VASP differed by 0.01 eV per atom on average in the coupling's effect on the formation energy.", "The hull is built from a list of measured and predicted phases of these elements, in the same method. Most of those were relaxed by a learned potential and then loosely by DFT, which in a few left the potential's cell as it was.", "In our tests the cohesive energies of 22 transition metals missed by 0.4 eV per atom on average, and a compound carries its elements' errors in proportion.", "The states at the Fermi level are averaged over about 0.1 eV.", "A label such as Ba1 counts that element's sites, in the structure's order.", "The formation energy is relative to bcc Ba, fcc Pt and diamond Si."], "values": {"formation_energy_eV_per_atom": -0.732, "energy_above_hull_meV_per_atom": 90, "cohesive_energy_eV_per_atom": 4.58, "band_gap_eV": 0.0, "states_at_fermi_level_per_eV_per_atom": 0.74, "unenhanced_sommerfeld_coefficient_mJ_per_K2_per_mol_of_atoms": 1.75, "density_g_per_cm3": 5.69, "volume_Å3_per_atom": 36.31, "magnetic_order": "none", "formation_energy_with_spin_orbit_eV_per_atom": -0.72, "band_gap_with_spin_orbit_eV": 0.0, "states_at_fermi_level_with_spin_orbit_per_eV_per_atom": 0.79, "dimensions_of_bonding": 2, "is_polar": true, "nearest_neighbours_Å": {"Pt–Si": 2.5, "Ba–Pt": 3.31, "Ba–Si": 3.31}, "neighbours": {"Ba1": "3 Pt at 3.31 Å and 3 Si at 3.32 Å", "Ba2": "3 Si at 3.31 Å and 3 Pt at 3.32 Å", "Pt": "3 Si at 2.50 Å and 6 Ba (3 at 3.31 and 3 at 3.32 Å)", "Si": "3 Pt at 2.50 Å and 6 Ba (3 at 3.31 and 3 at 3.32 Å)"}, "lowest_mixture_of_other_formulas": [{"formula": "BaPtSi", "space_group": "P2_13", "share_of_atoms": 0.562, "formation_energy_eV_per_atom": -1.066, "structure_is_from": "the Materials Project"}, {"formula": "Ba3Pt", "space_group": "R-3", "share_of_atoms": 0.25, "formation_energy_eV_per_atom": -0.534, "structure_is_from": "our own calculations"}, {"formula": "Ba2Si", "space_group": "Pnma", "share_of_atoms": 0.188, "formation_energy_eV_per_atom": -0.471, "structure_is_from": "the Materials Project"}], "energy_above_that_mixture_meV_per_atom": 90}, "structure": {"cell": {"a": 4.336, "c": 26.757}, "sites": [["Ba", "3a", 0, 0, 0], ["Ba", "3a", 0, 0, 0.1624], ["Pt", "3a", 0, 0, 0.4145], ["Si", "3a", 0, 0, 0.7479]], "relaxed_in": "r²SCAN+rVV10", "before_relaxation": {"source": "a calculated one from the Alexandria database", "space_group": "Cm", "cell": {"a": 7.586, "b": 4.378, "c": 9.271, "beta": 105.21}, "sites": [["Ba", "2a", 0, 0, 0], ["Ba", "2a", 0.157, 0, 0.4889], ["Pt", "2a", 0.4118, 0, 0.2444], ["Si", "2a", 0.7452, 0, 0.2447]]}}, "notes_on_the_results": {"notes": ["The crystal's relaxation began in space group Cm with 4 atoms in the primitive cell, and ended within 0.03 Å of the higher symmetry of space group R3m.", "The strongest bonds, judged by their lengths, form layers, and the shortest contact between those is Ba–Ba at 5.21 Å.", "Another structure of this formula, one built by analogy with a form of Mg₂PtSi, in space group P6_3/mmc, is level with the crystal, and its volume is about 2% larger.", "No moments survive from a start with parallel spins. The first, coarse run had moments, which died in the relaxation."]}, "run_times": {"relaxation_and_ground_state": ["The learned potential PET-MAD, first guess at the structure, which DFT may not use (4 atoms): 13 s on 4 vCPUs (AMD EPYC).", "Our DFT code, r²SCAN+rVV10 single point, 3 runs (4 atoms): from 12 s (240 k-points, light settings) to 18 s (64 k-points, spin-polarised) on 4 vCPUs (AMD EPYC), summing to 43 s.", "Our DFT code, r²SCAN+rVV10 relaxation, 2 runs (4 atoms): 32 s (288 k-points, spin-polarised, 6 steps) and 53 s (1,575 k-points, 7 steps) on 16 vCPUs (AMD EPYC).", "Our DFT code, r²SCAN+rVV10 single point with band energies (4 atoms, 288 k-points, bands at 458 k-points): 11 s on 16 vCPUs (AMD EPYC).", "Our DFT code, r²SCAN+rVV10 single point with density of states (4 atoms, 1,014 k-points): 20 s on 16 vCPUs (AMD EPYC).", "Our DFT code, r²SCAN+rVV10+SOC single point with density of states (4 atoms, 1,014 k-points): 38 s on 16 vCPUs (AMD EPYC).", "Together these used 45 vCPU-minutes."]}}